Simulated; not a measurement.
{"title": "The residual resistivity of amorphous Ir48Ta12N40", "composition, at.%": {"Ir": 47.9, "Ta": 12.1, "N": 40.0}, "series": ["The residual resistivity of amorphous Ir–Ta–N with Ir:Ta about 4:1", "The residual resistivity of amorphous Ir–Ta–N with about 40 at.% N"], "method": "The Kubo–Greenwood formula, summed by our own script on the levels and velocities of plane-wave PAW DFT in VASP 6.6.1, in r²SCAN, PBEsol and LDA, all on structures that PBEsol relaxed at 520 eV on 2×2×2 k-points. Each method has one self-consistent run on each cell, on 8 other inequivalent k-points, at 400 eV, with a Gaussian smearing of 0.1 eV and the PBE PAW datasets N, Ta and Ir. The runs have no spin, and no moments were tried. A periodic cell conducts perfectly by itself, so each one's conductivity, as a mean over directions, was summed with an added scattering rate η of 0.1 to 0.5 eV (a Lorentzian's half width), and fitted to 1/(ρ + aη) + cη. The result is the cells' mean ρ, and the extrapolation is our own. The atoms are at rest, so it leaves out phonons, as well as grain boundaries, surfaces, spin–orbit coupling and localisation beyond the cell.", "structures found by": "Three glasses of 140 atoms in a cube were quenched on the learned potential PET-MAD-XS, which has no spin, with every mass set to 40 u. Each random packing was held at 4200 K for 4 ps, cooled to 1260 K at a fixed volume, in 20 ps, and then further at zero pressure. The learned potential PET-MAD relaxed its atoms, and PBEsol then relaxed those and its volume. That is a far faster quench than any real one, and a deposited film may be less dense, differently ordered, partly crystalline or of several phases.", "our tests": "We haven't tested the size of the glass's cell, or the speed of its quench.", "lab check": "This method missed its lab check on glasses. r²SCAN (or PBEsol, for one with moments) was off by a factor of 1.5 on average, where our limit for passing is 1.35, against the measured resistivities of 14 amorphous alloys of transition metals with Si, Al or N. It was too low for 12 of them, and sevenfold too low for the richest in Si. It also put two of Ti with Si in the wrong order, among three pairs that differ only in composition. All were of two elements, only one had N, and none had Cu, Ru, Rh, Ir, B, C, O or two transition metals.", "doubts": ["Some of these results are doubtful; see the notes after them."], "results": {"r²SCAN": {"the residual resistivity, in µΩ·cm": 236, "the same from each cell alone, µΩ·cm": [220, 236, 253], "the same from η of 0.2 to 0.6 eV, µΩ·cm": 232, "states at the Fermi level, per eV and atom": 0.51}, "PBEsol": {"the residual resistivity, in µΩ·cm": 221, "the same from each cell alone, µΩ·cm": [208, 219, 237], "the same from η of 0.2 to 0.6 eV, µΩ·cm": 218, "states at the Fermi level, per eV and atom": 0.56}, "LDA": {"the residual resistivity, in µΩ·cm": 219, "the same from each cell alone, µΩ·cm": [206, 217, 234], "the same from η of 0.2 to 0.6 eV, µΩ·cm": 216, "states at the Fermi level, per eV and atom": 0.56}}, "the methods' range, as % of their mean": 8, "each element's rough share of the states at the Fermi level within the atoms' spheres, in r²SCAN, %": {"Ir": 83, "Ta": 8, "N": 9}, "the relaxed cells, in PBEsol": {"density, g/cm³": 14.5, "shortest and typical distance from an atom of the first element to the nearest of the second, Å": {"Ta–Ta": [2.99, 3.13], "Ta–N": [1.86, 1.98], "Ta–Ir": [2.57, 2.74], "N–N": [1.11, 2.63], "N–Ir": [1.78, 1.99], "Ir–Ir": [2.47, 2.58]}}, "the first cell": {"vectors, Å": [[12.434, 0.0, 0.0], [0.0, 12.434, 0.0], [0.0, 0.0, 12.434]], "atoms, Å": [["N", 5.88, 10.14, 7.63], ["N", 6.58, 9.85, 4.0], ["N", 0.49, 11.54, 12.09], ["N", 8.42, 7.08, 2.3], ["N", 9.9, 4.58, 0.62], ["N", 4.54, 10.31, 10.7], ["N", 3.5, 9.85, 3.97], ["N", 7.36, 1.82, 5.49], ["N", 5.58, 7.84, 1.68], ["N", 2.64, 0.07, 9.49], ["N", 4.93, 7.03, 5.87], ["N", 2.15, 2.49, 8.51], ["N", 8.78, 1.22, 3.42], ["N", 1.12, 5.4, 6.24], ["N", 8.06, 10.97, 10.6], ["N", 0.51, 4.65, 9.19], ["N", 11.78, 10.44, 1.68], ["N", 4.68, 11.59, 2.54], ["N", 9.56, 3.78, 3.64], ["N", 0.04, 7.65, 1.05], ["N", 3.66, 4.0, 5.65], ["N", 11.4, 6.37, 11.47], ["N", 6.51, 3.16, 2.34], ["N", 4.28, 12.29, 7.07], ["N", 5.47, 0.05, 0.16], ["N", 4.74, 5.4, 2.61], ["N", 11.95, 4.17, 9.05], ["N", 9.67, 2.94, 6.87], ["N", 11.45, 9.2, 11.11], ["N", 3.54, 8.37, 7.82], ["N", 9.36, 5.22, 9.39], ["N", 10.87, 5.69, 6.95], ["N", 4.73, 0.81, 4.63], ["N", 5.04, 8.66, 1.09], ["N", 9.15, 4.21, 9.86], ["N", 6.34, 8.52, 9.6], ["N", 10.05, 6.31, 6.48], ["N", 12.04, 8.17, 5.74], ["N", 0.1, 1.8, 10.48], ["N", 11.55, 6.79, 10.42], ["N", 0.83, 7.88, 8.41], ["N", 7.92, 6.42, 11.21], ["N", 9.66, 8.05, 8.89], ["N", 5.35, 0.14, 9.47], ["N", 1.54, 12.38, 2.43], ["N", 7.18, 4.27, 0.21], ["N", 1.8, 9.07, 11.05], ["N", 7.83, 9.01, 0.08], ["N", 7.42, 7.0, 7.49], ["N", 2.23, 9.11, 1.35], ["N", 10.74, 6.34, 2.89], ["N", 3.08, 11.22, 0.25], ["N", 7.74, 9.65, 1.02], ["N", 3.66, 7.2, 11.77], ["N", 0.52, 10.33, 8.94], ["N", 3.03, 5.78, 8.14], ["Ta", 5.53, 8.15, 7.57], ["Ta", 5.34, 4.27, 1.07], ["Ta", 4.0, 1.41, 8.39], ["Ta", 3.91, 12.23, 11.17], ["Ta", 7.71, 3.0, 3.87], ["Ta", 6.26, 10.67, 9.65], ["Ta", 4.52, 5.47, 4.59], ["Ta", 2.45, 4.08, 7.27], ["Ta", 7.93, 7.33, 9.42], ["Ta", 11.49, 8.62, 9.26], ["Ta", 8.38, 5.86, 0.6], ["Ta", 0.37, 9.47, 0.05], ["Ta", 2.87, 10.86, 2.27], ["Ta", 5.06, 11.21, 4.4], ["Ta", 3.47, 9.22, 12.03], ["Ta", 2.09, 7.06, 7.06], ["Ta", 2.27, 9.26, 9.14], ["Ir", 1.03, 3.21, 2.35], ["Ir", 1.05, 1.72, 7.03], ["Ir", 0.5, 3.79, 5.36], ["Ir", 6.27, 8.16, 4.87], ["Ir", 6.35, 5.13, 10.95], ["Ir", 8.53, 7.25, 5.8], ["Ir", 8.6, 0.1, 11.6], ["Ir", 2.06, 1.78, 10.42], ["Ir", 9.27, 11.5, 9.09], ["Ir", 11.01, 11.72, 0.35], ["Ir", 10.8, 1.09, 10.55], ["Ir", 11.11, 1.93, 6.08], ["Ir", 2.83, 2.97, 4.14], ["Ir", 1.66, 11.68, 7.96], ["Ir", 7.75, 10.7, 2.59], ["Ir", 0.22, 2.48, 12.24], ["Ir", 0.03, 12.01, 5.83], ["Ir", 3.04, 0.83, 5.7], ["Ir", 8.6, 2.55, 10.55], ["Ir", 11.71, 11.14, 10.35], ["Ir", 7.91, 12.41, 4.72], ["Ir", 4.9, 7.27, 10.3], ["Ir", 0.98, 1.15, 3.91], ["Ir", 9.86, 11.84, 6.46], ["Ir", 5.07, 3.39, 6.92], ["Ir", 7.47, 2.29, 0.64], ["Ir", 9.03, 0.46, 1.63], ["Ir", 6.54, 5.33, 7.86], ["Ir", 9.39, 9.39, 7.43], ["Ir", 2.75, 5.18, 2.14], ["Ir", 2.32, 10.79, 5.28], ["Ir", 1.82, 0.43, 0.33], ["Ir", 4.4, 4.92, 9.19], ["Ir", 3.54, 8.04, 4.79], ["Ir", 0.95, 8.63, 4.45], ["Ir", 10.48, 0.4, 4.02], ["Ir", 6.25, 1.13, 11.09], ["Ir", 5.92, 0.79, 6.32], ["Ir", 8.35, 9.82, 5.04], ["Ir", 1.49, 7.45, 2.25], ["Ir", 10.26, 10.44, 2.83], ["Ir", 7.76, 3.17, 6.91], ["Ir", 6.51, 6.56, 2.61], ["Ir", 1.85, 6.13, 4.49], ["Ir", 11.61, 0.14, 8.2], ["Ir", 0.3, 11.04, 3.4], ["Ir", 9.53, 1.63, 8.26], ["Ir", 9.78, 8.03, 3.44], ["Ir", 12.34, 5.3, 3.13], ["Ir", 11.22, 2.92, 3.72], ["Ir", 7.46, 11.17, 7.15], ["Ir", 4.49, 1.74, 0.72], ["Ir", 8.84, 5.53, 3.51], ["Ir", 5.02, 2.18, 3.25], ["Ir", 6.98, 5.12, 5.32], ["Ir", 11.14, 6.19, 0.88], ["Ir", 6.34, 3.13, 9.22], ["Ir", 10.09, 2.76, 0.27], ["Ir", 10.96, 9.72, 5.23], ["Ir", 3.94, 10.37, 7.28], ["Ir", 11.6, 1.36, 1.78], ["Ir", 0.47, 9.45, 7.02], ["Ir", 7.18, 0.74, 8.69], ["Ir", 4.34, 2.93, 10.83], ["Ir", 3.67, 5.33, 11.82], ["Ir", 6.29, 0.2, 1.96], ["Ir", 2.53, 3.28, 0.34]]}, "notes_on_the_results": {"doubts": ["Up to 14 of a cell's light atoms ended within 1.6 Å of another, and so are bonded to each other.", "Its elements have begun to part, on the scale of the whole cell, so the value may depend on the cell's size.", "A relaxation stopped early, with forces of up to 0.60 eV/Å and pressures of up to 0.1 GPa."]}, "run_times": ["melting and quenching, on the learned potential PET-MAD-XS, 3 runs (140 atoms): 887 to 1,408 s each on 4 vCPUs (AMD EPYC, Intel Xeon).", "relaxations with the learned potential PET-MAD, and not DFT, 3 runs (140 atoms): 40 to 55 s each on 4 vCPUs (AMD EPYC).", "PBEsol relaxation, in VASP, 12 runs (140 atoms): 1,611 to 3,693 s each on 32 vCPUs (AMD EPYC, Intel Xeon).", "r²SCAN single point with optical matrix elements, in VASP, 3 runs (140 atoms): 1,696 to 2,317 s each on 32 vCPUs (AMD EPYC, Intel Xeon).", "PBEsol single point with optical matrix elements, in VASP, 3 runs (140 atoms): 1,405 to 2,127 s each on 32 vCPUs (AMD EPYC).", "LDA single point with optical matrix elements, in VASP, 3 runs (140 atoms): 1,589 to 3,495 s each on 32 vCPUs (AMD EPYC, Intel Xeon)."]}